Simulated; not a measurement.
{"series": "Core levels after adsorption of light diatomic gases on bare NiAl(110)", "what_changes": "the molecule", "about": "These values are gathered from the members' own records, and the series may have further members that aren't given here. A pair of members is compared in the methods that have both. The methods disagree on it if two put it in opposite orders, each by more than any stated margin, and it's otherwise too close to tell if one is within that margin. Signs are counted likewise. A percentage is null where the mean size is within the margin. Agreement between methods doesn't show that they're right.", "quantities": [{"quantity": "O 1s binding energy from the Fermi level, in eV", "methods_and_checks": ["Plane-wave PAW DFT in VASP 6.6.1, as the difference of total energies with and without a core hole, corrected on a surface for the hole's periodic images. Each functional takes the same structure, which r²SCAN+rVV10 in our DFT code relaxed, mostly from a learned potential's proposal. Each element's binding energies are tied to one measured line, so the functionals' agreement on their size shows little, and it's their changes between members that test them. The runs have a frozen core, and on our test molecules r²SCAN's 2p shifts of Al, Si, P and S were on average 6 to 7% larger than all-electron PySCF's, by up to 0.6 eV, and some metals' were off by as large a share or more. A small shift whose initial- and final-state parts nearly cancel can be off by a larger one. A member with unlike atoms of an element gives the sort that its note names. Unless the quantity names an element, that atom can be of another element from one member to the next, as the one that binds comes first. Outside metals each face has its own zero, its vacuum level, so a change of binding energy between faces includes that of their potentials, and spectra wouldn't show it as it stands. Members can differ in their site and coverage, and their own records have the known errors."], "members": [{"member": "CO", "note": "1s of O in CO, bonded to C; its sort is unchecked against measurements", "r²SCAN": 532.39, "RPBE": 532.35, "PBEsol": 532.44}, {"member": "NO", "note": "1s of O in NO, bonded to N, and to Al of the surface; its sort is unchecked against measurements", "r²SCAN": 530.61, "RPBE": 530.65, "PBEsol": 530.82}], "agreement": {"margin": 0.1, "all methods": {"on_each_member's_sign": {"agree": 2, "disagree": 0}, "on_each_pair's_order": {"agree": 1, "disagree": 0}}, "RPBE against r²SCAN": {"on_each_member's_sign": {"agree": 2, "disagree": 0}, "on_each_pair's_order": {"agree": 1, "disagree": 0}, "mean_difference": 0.0, "mean_absolute_difference_as_percent_of_the_mean_size": 0.0, "mean_absolute_difference_in_changes_between_members_as_percent_of_their_mean_size": 4.5}, "PBEsol against r²SCAN": {"on_each_member's_sign": {"agree": 2, "disagree": 0}, "on_each_pair's_order": {"agree": 1, "disagree": 0}, "mean_difference": 0.13, "mean_absolute_difference_as_percent_of_the_mean_size": 0.0, "mean_absolute_difference_in_changes_between_members_as_percent_of_their_mean_size": 9.0}}}, {"quantity": "shift from the substrate's own line, of a surface atom that the species has changed, in eV", "methods_and_checks": ["Plane-wave PAW DFT in VASP 6.6.1, as the difference of total energies with and without a core hole, corrected on a surface for the hole's periodic images. Each functional takes the same structure, which r²SCAN+rVV10 in our DFT code relaxed, mostly from a learned potential's proposal. Each element's binding energies are tied to one measured line, so the functionals' agreement on their size shows little, and it's their changes between members that test them. The runs have a frozen core, and on our test molecules r²SCAN's 2p shifts of Al, Si, P and S were on average 6 to 7% larger than all-electron PySCF's, by up to 0.6 eV, and some metals' were off by as large a share or more. A small shift whose initial- and final-state parts nearly cancel can be off by a larger one. A member with unlike atoms of an element gives the sort that its note names. Unless the quantity names an element, that atom can be of another element from one member to the next, as the one that binds comes first. Outside metals each face has its own zero, its vacuum level, so a change of binding energy between faces includes that of their potentials, and spectra wouldn't show it as it stands. Members can differ in their site and coverage, and their own records have the known errors."], "members": [{"member": "CO", "note": "2p3/2 of surface Ni bonded to 6 Al and 4 Ni, and to C of the species; its sort is unchecked against measurements", "r²SCAN": 0.84, "RPBE": 0.79, "PBEsol": 0.77}, {"member": "NO", "note": "2p3/2 of surface Ni bonded to 6 Al and 3 Ni, and to N of the species; its sort is unchecked against measurements", "r²SCAN": -0.14, "RPBE": -0.15, "PBEsol": -0.15}], "agreement": {"margin": 0.1, "all methods": {"on_each_member's_sign": {"agree": 2, "disagree": 0}, "on_each_pair's_order": {"agree": 1, "disagree": 0}}, "RPBE against r²SCAN": {"on_each_member's_sign": {"agree": 2, "disagree": 0}, "on_each_pair's_order": {"agree": 1, "disagree": 0}, "mean_difference": -0.03, "mean_absolute_difference_as_percent_of_the_mean_size": 6.1, "mean_absolute_difference_in_changes_between_members_as_percent_of_their_mean_size": 4.1}, "PBEsol against r²SCAN": {"on_each_member's_sign": {"agree": 2, "disagree": 0}, "on_each_pair's_order": {"agree": 1, "disagree": 0}, "mean_difference": -0.04, "mean_absolute_difference_as_percent_of_the_mean_size": 8.2, "mean_absolute_difference_in_changes_between_members_as_percent_of_their_mean_size": 6.1}}}]}